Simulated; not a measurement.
{"subject": "Segregation of H as an interstitial to the (113) twin boundary of TiSi2 (C54)", "series": ["Guests as interstitials at the (113) twin boundary of TiSi2 (C54), in which the guest changes", "H as an interstitial at the grain boundaries of TiSi2 (C54), in which the boundary changes"], "method": "Plane-wave PAW r²SCAN, at a cutoff of 510 eV, with no spin–orbit coupling, zero-point energy or entropy. The periodic cell has 144 sites and one guest for every 0.72 nm² of the boundary, 8.3 Å from its images. Its size is fixed, and its second boundary, whose atoms are held, is 14.3 Å away. The learned potential PET-MAD proposed forms at the boundary from 66 starts. r²SCAN relaxed 6 of those forms, mostly the likeliest to be lowest. The perfect crystal, in a cell of 96 sites, was searched likewise. The potential also started the guest on the host's sites, with that atom pushed into a hole or onto the face, and in further holes. Forms that DFT found lower from those are included. Throughout, the perfect crystal included, the guest is an added atom. It may prefer another sort of site, which isn't compared here. A guest beside a vacancy wasn't tried, and a large one may lie lower there. Relaxations ran to 0.015 eV/Å, looser than the program's default, on 5 k-points with a Gaussian smearing of 0.25 eV. Each energy is a single point on 28 k-points, at a smearing of 0.15 eV, with a search for lower electronic states, extrapolated to no smearing. In those the program solves a few k-points and interpolates to the rest, which isn't its default, and the search's trials take a coarser mesh. The other cells' meshes are about as dense. The other methods are such single points on r²SCAN's lowest structures, scaled to their own volume of TiSi2: PBEsol (480 eV, lengths × 0.996) and RPBE (480 eV, lengths × 1.0114). Neighbours are an element's atoms up to 1.25 times as far as its nearest. A segregation energy is a form's energy less that of the guest's lowest form in the perfect crystal, so a negative one means that the boundary binds it. Whether the guest would dissolve or precipitate isn't tested.", "known_errors": "In our tests on 6 cases in conducting compounds, twice the area moved the lowest segregation energy by 0.03 eV on average (3% of the mean size, and at most 0.05 eV), and the change in the work of separation by 0.02 eV on average (2% of the mean size, and at most 0.03 eV). Harder searches on other potentials found a form over 0.05 eV lower, in the bulk or at the boundary, in 1 of 20 random cases, and on the faces in 1 of 20. The wider cells were of NiAl, RuAl and TiN, the searches were in those, ZrN and TaN, and neither had a silicide or an antisite. An added guest in a conducting compound has many forms. ", "lab_check": "Too few measurements could be compared to pass or fail our segregation energies in conducting compounds. Against the only one, a loosely measured free energy in NiAl, r²SCAN bound the guest too strongly, by 438% of the measured size.", "clean_boundary": {"method": "r²SCAN", "crystal": "C54", "disorientation_deg": 68.98, "energy_J_m2": 1.369, "excess_volume_A": 0.21, "work_of_separation_J_m2": 2.84, "roomiest_hole_radius_A": 2.13, "roomiest_hole_radius_in_the_bulk_A": 1.74, "repeat_in_coincidence_cells": 1, "found_by": "A search of 7,218 trials on interatomic potentials, ranked by the learned PET-MAD, varied the grains' slide, the boundary's number of atoms and its repeat, at the crystal's composition. r²SCAN relaxed the lowest candidates, and this is the lowest of those that ended soundly, or the simplest that ties with it. Another form lies within 3% of its energy."}, "in_the_perfect_crystal": [{"form": "interstitial", "r²SCAN": {"nearest_site_of_the_clean_cell_A": 1.62, "guest_to_neighbours_A": {"Si": [1.79, 1.82], "Ti": [1.82, 1.85]}, "guest_Voronoi_volume_A3": 8.0, "largest_move_of_the_host_A": 0.18, "guest_Bader_charge_e": -0.68}}], "at_the_boundary": [{"form": "interstitial, 0.6 Å from the plane", "such_places_per_nm2": 2.79, "r²SCAN": {"nearest_site_of_the_clean_cell_A": 1.6, "guest_to_neighbours_A": {"Si": [1.79], "Ti": [1.84, 1.97]}, "guest_Voronoi_volume_A3": 10.7, "largest_move_of_the_host_A": 0.2, "guest_Bader_charge_e": -0.62, "segregation_energy_eV": -0.6}}, {"form": "interstitial, 0.4 Å from the plane", "such_places_per_nm2": 2.79, "r²SCAN": {"nearest_site_of_the_clean_cell_A": 1.89, "guest_to_neighbours_A": {"Ti": [1.92, 1.92, 1.97], "Si": [2.37, 2.44, 2.51, 2.71, 2.72]}, "guest_Voronoi_volume_A3": 10.1, "largest_move_of_the_host_A": 0.19, "guest_Bader_charge_e": -0.54, "segregation_energy_eV": -0.55}}, {"form": "interstitial, 0.7 Å from the plane", "such_places_per_nm2": 2.79, "r²SCAN": {"nearest_site_of_the_clean_cell_A": 1.83, "guest_to_neighbours_A": {"Ti": [1.85, 1.96, 1.98], "Si": [2.39, 2.48, 2.5, 2.59, 2.62]}, "guest_Voronoi_volume_A3": 9.8, "largest_move_of_the_host_A": 0.42, "guest_Bader_charge_e": -0.55, "segregation_energy_eV": -0.47}}, {"form": "interstitial, 0.4 Å from the plane", "such_places_per_nm2": 2.79, "r²SCAN": {"nearest_site_of_the_clean_cell_A": 1.56, "guest_to_neighbours_A": {"Si": [1.76], "Ti": [1.89, 1.97]}, "guest_Voronoi_volume_A3": 10.3, "largest_move_of_the_host_A": 0.22, "guest_Bader_charge_e": -0.6, "segregation_energy_eV": -0.4}}, {"form": "interstitial, 0.6 Å from the plane", "such_places_per_nm2": 2.79, "r²SCAN": {"nearest_site_of_the_clean_cell_A": 1.57, "guest_to_neighbours_A": {"Si": [1.73, 1.8], "Ti": [1.91]}, "guest_Voronoi_volume_A3": 9.8, "largest_move_of_the_host_A": 0.22, "guest_Bader_charge_e": -0.61, "segregation_energy_eV": -0.15}}, {"form": "interstitial, 0.7 Å from the plane", "such_places_per_nm2": 2.79, "r²SCAN": {"nearest_site_of_the_clean_cell_A": 1.57, "guest_to_neighbours_A": {"Si": [1.71, 1.87], "Ti": [1.91]}, "guest_Voronoi_volume_A3": 10.2, "largest_move_of_the_host_A": 0.17, "guest_Bader_charge_e": -0.61, "segregation_energy_eV": -0.14}}], "lowest_form": {"segregation_energy_eV": {"r²SCAN": -0.6, "PBEsol": -0.58, "RPBE": -0.57}, "agreement": "The methods agree on the sign. In r²SCAN, PBEsol and RPBE the boundary binds the guest. They span 0.03 eV, or 5% of the largest."}, "cohesion": {"method": "The cell is parted at a weak cut, though not the weakest, by 13 Å of vacuum, with a dipole correction, and relaxed. The change in the work of separation is the guest's energy on the faces less that in its lowest form at the boundary (Rice and Wang's measure), so a positive one strengthens it and a negative one embrittles it. This is ideal brittle parting, with no plasticity, and it matters only as far as the guest gathers there. r²SCAN relaxed 5 of the potential's forms on the faces.", "lab_check": "Too few measurements could be compared to pass or fail our changes to cohesion in conducting compounds. r²SCAN had the right sign for 0 of 2 guests that mechanical tests find to strengthen NiAl's boundaries, or for 2 of 2 with the guest left where the cut finds it. No other compound was checked.", "doubts": ["Some of these results are doubtful; see the notes after them."], "with_the_guest_in_its_lowest_form_on_or_just_under_either_face": {"form": "added, 0.2 Å beyond the outermost plane of a face", "r²SCAN": {"guest_to_neighbours_A": {"Ti": [1.89, 2.09, 2.12]}, "largest_move_of_the_host_A": 0.16, "guest_Bader_charge_e": -0.64, "change_in_work_function_eV": 0.04, "segregation_energy_eV": -1.63}, "change_in_work_of_separation_eV_per_guest": {"r²SCAN": -1.03, "PBEsol": -0.94, "RPBE": -0.99}, "at_this_coverage": {"r²SCAN": {"J_m2": -0.23, "percent_of_the_clean_work": -8.1}}, "agreement": "The methods agree on the sign. In r²SCAN, PBEsol and RPBE it lowers the work of this parting, which may not be the easiest. They span 0.09 eV, or 9% of the largest."}, "with_the_guest_left_where_that_cut_finds_it": {"form": "added, 0.5 Å beyond the outermost plane of a face that ends in Si", "r²SCAN": {"guest_to_neighbours_A": {"Si": [1.59], "Ti": [2.02]}, "largest_move_of_the_host_A": 1.21, "guest_Bader_charge_e": -0.71, "change_in_work_function_eV": -0.08, "segregation_energy_eV": -1.06}, "change_in_work_of_separation_eV_per_guest": {"r²SCAN": -0.46, "PBEsol": -0.38, "RPBE": -0.46}, "at_this_coverage": {"r²SCAN": {"J_m2": -0.1, "percent_of_the_clean_work": -3.6}}, "agreement": "The methods agree on the sign. In r²SCAN, PBEsol and RPBE it lowers the work of this parting, which isn't the easiest. They span 0.08 eV, or 17% of the largest."}, "notes_on_the_results": {"doubts": ["Relaxed again without the guest, the host of the lowest form on the faces ends in another form, 0.22 eV below the clean parted cell in r²SCAN. The guest's energies there count from that host. If it takes that form only once the guest has gone, they're too high by as much.", "In r²SCAN and RPBE, on the faces, the cell without the guest is magnetic, which may be an artefact.", "So its faces are metastable, and the value of a guest that disturbs them is unsure by up to about 0.5 eV."]}}, "structure": {"about": "The lowest form at the boundary, relaxed in r²SCAN, in Å, from the guest outwards. The boundary is normal to z.", "cell": [[9.515, 0.0, 0.0], [3.6, 7.522, 0.0], [0.0, 0.0, 28.52]], "atoms": "H 0.00 0.00 0.00; Si -1.13 0.05 -1.39; Ti 1.19 1.24 -0.64; Ti 0.13 -0.49 1.90; Si -1.19 2.33 0.05; Si -2.24 0.43 1.36; Si 1.25 -0.95 -2.17; Si 2.52 0.43 1.35; Ti -2.34 -1.77 0.04; Ti 2.46 -1.79 0.04; Si 0.20 -2.86 -1.09; Si 0.00 -2.90 1.17; Ti -1.12 2.43 -2.39; Ti -0.98 2.38 2.51; Si 1.28 1.32 -3.20; Si 1.34 1.24 3.32; Ti -3.51 1.24 -0.66; Ti -1.17 -2.12 -2.99; Si -2.24 -1.73 2.68; Si 3.73 0.03 -1.27; Si 2.51 -1.73 2.68; Si 1.28 3.53 1.54; Si -1.16 0.22 -3.95; Si 1.28 3.59 -1.59; Si -1.07 0.07 4.07; Si 3.62 2.23 0.05; Si -3.57 -0.94 -2.16; Si 0.06 -2.79 3.57; Si -3.48 1.33 -3.20; Si -3.42 1.24 3.32; Ti 1.24 -0.94 -4.72; Ti 3.64 2.43 -2.39; Ti -4.64 -0.47 1.89; Ti 3.78 2.37 2.51; Ti 1.33 -1.03 4.86; Ti 3.59 -2.13 -3.00; Si 1.27 -3.31 -3.77; Si 3.59 0.23 -3.91; Si 3.68 0.07 4.06; Si -4.57 -2.86 -1.09; Si -4.74 -2.88 1.18; Ti 0.06 1.98 -5.33; Si -1.03 2.42 5.05; Ti 1.32 3.61 4.22; Ti -3.52 -0.94 -4.72; Si -2.35 3.13 -4.53; Si 2.41 3.13 -4.53; Si -1.11 -2.08 -5.54; Ti -3.44 -1.03 4.86; Si 1.28 1.32 5.82; Si -3.49 -3.31 -3.77; Si -1.07 -2.18 5.68; Si -4.70 -2.79 3.57; Si -2.30 0.83 -6.10; Si 2.46 0.82 -6.09; Ti -1.08 0.18 6.61; Si 3.73 2.42 5.05; Si 0.02 -0.28 -6.87; Si -3.48 1.32 5.83; Si 3.64 -2.08 -5.54; Si 3.68 -2.18 5.68; Si 1.19 -3.19 -6.29; Si 6.03 3.53 1.53; Si 6.04 3.59 -1.59; Si 1.26 -3.29 6.40; Ti 4.81 1.98 -5.33; Ti 3.68 0.18 6.60; Si 1.32 -0.98 7.40; Si -3.57 -3.19 -6.29; Si -3.50 -3.30 6.40; Ti -2.32 3.18 -7.08; Si 0.08 2.04 -7.87; Ti 2.43 3.18 -7.08; Ti -2.25 3.08 7.19; Ti -2.34 -1.44 -7.66; Ti 2.42 -1.44 -7.66; Si 0.15 1.93 7.98; Ti 2.50 3.08 7.19; Si -3.44 -0.98 7.40; Ti 6.08 3.60 4.22; Si -4.74 -0.28 -6.86; Si -1.13 -2.08 8.18; Si 0.06 -2.58 -8.44; Si -2.34 0.93 -8.59; Si 2.41 0.93 -8.59; Si -2.31 0.82 8.73; Si 2.45 0.82 8.73; Si 3.63 -2.08 8.18; Ti 0.02 -0.23 -9.41; Si 4.84 2.04 -7.87; Ti 0.09 -0.32 9.55; Si 4.91 1.93 7.98; Ti 1.28 -3.24 8.94; Si -4.70 -2.58 -8.44; Ti -3.48 -3.24 8.94; Si 2.37 -3.67 -9.22; Si -2.39 -3.67 -9.22; Ti -1.13 2.66 -10.04; Si -2.23 3.13 9.73; Si 2.52 3.13 9.73; Ti -4.74 -0.23 -9.41; Si -2.34 -1.32 -10.20; Si 2.42 -1.32 -10.20; Ti -4.66 -0.32 9.55; Si 0.07 2.05 10.49; Si -2.26 -1.49 10.36; Si 2.49 -1.49 10.36; Si 1.28 1.53 -10.70; Ti 3.63 2.66 -10.04; Si 0.01 -2.50 -10.95; Si -3.48 1.53 -10.70; Si 0.05 -2.59 11.07; Ti -2.26 0.86 11.27; Ti 2.49 0.86 11.26; Si -1.16 0.48 -11.58; Si 4.82 2.05 10.49; Si 0.11 -0.33 12.12; Si 3.59 0.48 -11.58; Si -4.75 -2.49 -10.95; Si -4.71 -2.59 11.07; Ti 1.23 -0.78 -12.39; Ti 2.34 -3.63 -11.75; Ti -2.42 -3.63 -11.75; Ti -2.31 -3.69 11.87; Ti 2.45 -3.69 11.87; Ti -3.53 -0.78 -12.39; Si -4.65 -0.33 12.12; Si -1.11 2.67 12.66; Si -1.10 2.73 -12.73; Si -1.18 -1.67 -12.92; Si 1.34 1.64 -13.09; Si 2.34 -1.28 13.02; Si -2.42 -1.28 13.02; Si 1.13 1.60 13.17; Si 3.65 2.67 12.66; Si 3.58 -1.67 -12.92; Si 3.66 2.73 -12.73; Si -3.42 1.64 -13.09; Si -3.63 1.60 13.17; Ti 0.09 -2.52 13.61; Ti -1.11 0.53 -14.21; Ti -4.67 -2.52 13.61; Ti 3.65 0.53 -14.21; Si -2.32 -3.48 -14.21; Si 2.44 -3.48 -14.21"}, "run_times": ["relaxations with the learned potential PET-MAD, which propose the guest's sites, 4 runs (96 to 144 atoms): 225 to 434 s each on 16 vCPUs (AMD EPYC).", "r²SCAN relaxation, 23 runs (96 to 145 atoms): 71 to 743 s each on 8 vCPUs (AMD EPYC, Intel Xeon).", "r²SCAN single point, with a search for lower electronic states, in the DFT code, 2 runs (96 to 97 atoms): 318 to 368 s each on 8 vCPUs (AMD EPYC).", "PBEsol stresses of the perfect crystal, for its lattice, in the DFT code (6 atoms): 76 s on 16 vCPUs (AMD EPYC).", "PBEsol single point, with a search for lower electronic states, in the DFT code, 2 runs (96 to 97 atoms): 182 to 226 s each on 8 vCPUs (AMD EPYC).", "RPBE stresses of the perfect crystal, for its lattice, in the DFT code (6 atoms): 59 s on 16 vCPUs (AMD EPYC).", "RPBE single point, with a search for lower electronic states, in the DFT code, 2 runs (96 to 97 atoms): 148 to 230 s each on 8 vCPUs (AMD EPYC).", "r²SCAN single point, with a search for lower electronic states, in the DFT code, 2 runs (144 to 145 atoms): 595 to 791 s each on 16 vCPUs (AMD EPYC).", "r²SCAN single point, with a search for lower electronic states, in the DFT code, 7 runs (144 to 145 atoms): 35 to 96 s each on one H200.", "PBEsol single point, with a search for lower electronic states, in the DFT code, 4 runs (144 to 145 atoms): 25 to 50 s each on one H200.", "RPBE single point, with a search for lower electronic states, in the DFT code, 4 runs (144 to 145 atoms): 20 to 45 s each on one H200.", "r²SCAN single point, with a search for lower electronic states, in the DFT code, 2 runs (144 to 145 atoms): 63 to 92 s each on one H100.", "PBEsol single point, with a search for lower electronic states, in the DFT code, 2 runs (144 to 145 atoms): 33 to 51 s each on one H100.", "RPBE single point, with a search for lower electronic states, in the DFT code, 2 runs (144 to 145 atoms): 33 to 49 s each on one H100."]}